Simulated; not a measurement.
{"material": "Fd-3m Pd₁₃Te₃(100) on Fm-3m ScAs(100)", "family": "joints between two conductors", "design": {"substrate": "ScAs", "film": "Pd13Te3", "fit": 1}, "method": "One abrupt interface between two stoichiometric slabs in vacuum, at 0 K, with the film strained to the substrate. Indices are on the axes of each space group's standard setting. Each crystal was relaxed beforehand in r²SCAN+rVV10 in VASP. The learned potential PET-MAD ranked its faces and endings, and with D3 chose the arrangement, and but for magnetic metals and some other magnets set the film's thinning and inner displacements and each slab's far face, which DFT holds as they are. r²SCAN+rVV10 in our DFT code (PAW, 480 eV, dipole correction) relaxed up to 6 Å on each side of the interface, and the same atoms of each slab alone, for up to three pairs of endings. The values are those of the pair with the highest work of separation less the cost of its two cuts, which is the potential's less what the bare slabs gain in DFT.", "check_against_measurements": {"summary": "The works were compared with published values for 30 pairs. The 6 pairs of solid elements, whose values rest on estimated surface energies, were 0.27 J/m² off (root mean square), but the 24 of a metal on a carbide, nitride or boride, mostly measured as liquid drops and then raised by 28% (the median by which the solid metals' calculated surface energies exceed their liquids' measured surface tensions), were 1.3 J/m² too high on average, and their differences hardly beat predicting none (1.15 against 1.26 J/m²). The work functions of 41 faces, nearly all of elements, were 0.31 eV off, and 0.11 eV too low on average. Works between other compounds, and the distance, are unchecked. About a fifth of the library was added after this comparison: most of its magnets, ordered alloys and semimetals, every crystal of over 24 atoms, and those with Pr, Nd or a noble gas.", "properties": {"work of separation": {"bar": "missed, with an error in a change of 1.18 J/m², against a bar of 0.45 and 1.44 for predicting no change", "least_change_taken_as_resolved": "1.45 J/m²"}, "contact potential": {"bar": "missed, with an error in a change of 0.41 eV, against a bar of 0.30 and 0.82 for predicting no change", "least_change_taken_as_resolved": "0.45 eV"}}}, "warnings": ["Only those faces of Pd₁₃Te₃ that have small cells were tried, so it may have one of lower energy.", "Nothing tests how far the two crystals would react in time, or whether this interface could be grown. Other faces, endings or oxygen contents can give very different values."], "caution": "Some of these results are doubtful; see the notes after them.", "substrate": {"formula": "ScAs", "space_group": "Fm-3m", "lattice_lengths_A": [5.47, 5.47, 5.47], "face": "(100)", "cells_in_the_ending": 1, "outer_planes_before_relaxing": "ScAs, ScAs at 2.7 Å", "on_the_relaxed_bare_face": "each element's outermost atom lies at a depth of 0.0 Å for As and 0.2 Å for Sc", "bare_work_function_eV": 4.34}, "film": {"formula": "Pd13Te3", "space_group": "Fd-3m", "lattice_lengths_A": [12.745, 12.745, 12.745], "face": "(100)", "cells_in_the_ending": 1, "outer_planes_before_relaxing": "Pd₆Te, Pd at 0.3 Å, Pd₆Te₂ at 1.8 Å", "on_the_relaxed_bare_face": "each element's outermost atom lies at a depth of 0.0 Å for Te and 0.5 Å for Pd", "note": "The lattice lengths are the unstrained crystal's, and the bare levels the strained film's.", "bare_work_function_eV": 4.84}, "fit": "1 cell of Pd₁₃Te₃(100) on 5 of ScAs(100), with [01-1] along [01-3], in 74.8 Å² and 114 atoms; the film is strained by −4.0% and −4.0% in the plane and +7.5% along its normal", "values": {"work_of_separation_J_per_m2": 2.18, "shortest_distance_across_A": 2.49, "contact_potential_eV": 0.5}, "standard_errors": {}, "definitions": {"work_of_separation_J_per_m2": "The energy to part the interface into two relaxed slabs, with the film still strained.", "shortest_distance_across_A": "The shortest distance between an atom of the substrate and one of the film.", "contact_potential_eV": "The film's work function less the substrate's, on the bare faces that join."}, "search": ["the learned potential PET-MAD, with D3's dispersion, relaxed 32 placings of 3 pairs of endings, and has a work of separation of 2.38 J/m² for this one", "ScAs ends, before relaxing and in one cell of its face, in ScAs, ScAs at 2.7 Å", "Pd₁₃Te₃ ends, before relaxing and in one cell of its face, in Pd₆Te, Pd at 0.3 Å, Pd₆Te₂ at 1.8 Å"], "other_endings": ["in the same DFT with Pd₁₃Te₃ ending in Pd₃Te, Pd₆Te at 1.6 Å, Pd at 1.8 Å (the cut goes through a plane of Pd₆Te₂, and leaves it partly filled, with Pd₃Te), which ranks 0.36 J/m² behind: contact potential +0.36 eV and work of separation 1.84 J/m², with a bare work function of 4.69 eV for Pd₁₃Te₃ and Pd–As nearest across (its joined cell's furthest atom, of Pd, moved 1.75 Å; less sure, for a rearranged joined cell and a slab that may have changed form)", "in the same DFT with Pd₁₃Te₃ ending in Pd₃Te, Pd₆Te at 1.7 Å, Pd at 1.9 Å (the cut goes through a plane of Pd₆Te₂, and leaves it partly filled, with Pd₃Te), which ranks 0.43 J/m² behind: contact potential +0.43 eV and work of separation 1.76 J/m², with a bare work function of 4.77 eV for Pd₁₃Te₃ and Pd–As nearest across (its joined cell's furthest atom, of Te, moved 1.87 Å; less sure, for a rearranged joined cell and a slab that may have changed form)"], "bonding": "shortest distance across 2.49 Å (Pd–As, the film's atom first); contacts within 1.17 times their covalent radii and 0.7 Å of both atoms' shortest: Pd–As 12.0 per nm² at 2.49–2.65 Å, Pd–Sc 14.7 per nm² at 2.72–3.02 Å, Te–Sc 1.3 per nm² at 2.91 Å", "structure": {"cell_A": [[3.868, 7.736, 0.0], [-7.736, 3.868, 0.0], [0.0, 0.0, 38.4]], "symbols": "Sc As Sc As Sc As Sc As Sc As Sc As Sc As Sc As Sc As Sc As Sc As Sc As Sc As Sc As Sc As Sc As Sc As Sc As Sc As Sc As Sc As Sc As Sc As Sc As Sc As Pd Pd Pd Pd Te Te Pd Pd Pd Pd Pd Pd Pd Pd Te Pd Pd Pd Pd Pd Te Te Pd Pd Pd Pd Pd Pd Pd Pd Te Pd Pd Pd Pd Pd Te Te Pd Pd Pd Pd Pd Pd Pd Pd Te Pd Pd Pd Pd Pd Te Te Pd Pd Pd Pd Pd Pd Pd Pd Te Pd", "substrate_atoms": 50, "positions_from_the_learned_potential_A": [[-3.87, 3.87, 6.76], [-1.93, 5.8, 6.58], [-1.93, 5.8, 9.38], [-3.87, 3.87, 9.4], [-3.87, 3.87, 12.12], [-1.93, 5.8, 12.12], [-1.92, 5.81, 14.83], [-3.86, 3.87, 14.79], [-3.82, 3.81, 17.42], [-1.94, 5.78, 17.55], [-3.87, 7.74, 6.76], [-1.93, 9.67, 6.58], [-1.93, 9.67, 9.38], [-3.87, 7.74, 9.4], [-3.87, 7.74, 12.12], [-1.93, 9.67, 12.12], [-1.94, 9.68, 14.83], [-3.87, 7.73, 14.79], [-3.8, 7.79, 17.42], [-1.96, 9.74, 17.57], [-0.0, 0.0, 6.76], [-5.8, 5.8, 6.58], [-5.8, 5.8, 9.38], [-0.0, 0.0, 9.4], [0.0, 0.0, 12.12], [-5.8, 5.8, 12.12], [-5.79, 5.78, 14.86], [-0.0, 0.01, 14.86], [3.76, 7.71, 17.56], [-5.79, 5.76, 17.69], [-0.0, 3.87, 6.76], [1.94, 5.8, 6.58], [1.93, 5.8, 9.38], [-0.0, 3.87, 9.4], [0.0, 3.87, 12.12], [1.93, 5.8, 12.12], [1.93, 5.81, 14.85], [0.02, 3.85, 14.84], [0.02, 3.88, 17.52], [1.93, 5.76, 17.61], [-0.0, 7.74, 6.76], [-1.93, 1.94, 6.58], [-1.93, 1.94, 9.38], [-0.0, 7.74, 9.4], [0.0, 7.74, 12.12], [-1.93, 1.93, 12.12], [-1.94, 1.91, 14.85], [-0.0, 7.74, 14.84], [-0.05, 7.78, 17.57], [-1.92, 1.94, 17.63], [0.74, 4.9, 31.82], [-0.95, 1.51, 31.82], [-1.98, 4.14, 31.64], [-5.97, 6.13, 31.64], [-3.9, 9.94, 31.79], [-0.18, 8.07, 31.8], [-4.92, 3.24, 31.7], [-3.02, 7.02, 31.7], [-2.04, 9.0, 30.13], [1.83, 7.07, 30.15], [-4.97, 8.19, 30.08], [-2.97, 2.08, 30.07], [-7.01, 4.1, 30.07], [-0.93, 6.17, 30.07], [-3.97, 5.14, 30.29], [-0.1, 3.2, 29.86], [-5.68, 5.99, 28.52], [-2.26, 4.28, 28.52], [-3.0, 7.07, 28.37], [-4.94, 3.2, 28.37], [-1.08, 1.24, 28.38], [0.88, 5.16, 28.38], [-0.24, 8.1, 28.26], [-3.84, 9.9, 28.27], [1.83, 7.07, 26.77], [-0.1, 3.2, 26.69], [-1.02, 5.95, 26.69], [-6.92, 4.31, 26.69], [-2.86, 2.28, 26.69], [-5.09, 7.99, 26.68], [-2.04, 9.0, 26.69], [-3.97, 5.13, 26.56], [-5.01, 3.04, 25.09], [-2.93, 7.23, 25.09], [-3.99, 9.97, 25.0], [-0.1, 8.01, 24.92], [-1.97, 4.17, 24.98], [-5.96, 6.14, 24.96], [0.93, 5.31, 24.8], [-1.1, 1.18, 24.92], [-0.09, 3.19, 23.19], [-4.02, 5.12, 23.46], [-2.96, 2.36, 23.34], [-4.9, 7.93, 23.22], [-1.26, 6.03, 23.23], [-6.77, 4.23, 23.24], [2.03, 7.15, 23.22], [-2.14, 9.0, 23.16], [-0.0, 8.01, 21.71], [-3.97, 10.22, 21.32], [-1.12, 1.27, 21.37], [0.93, 5.35, 21.68], [-3.07, 7.02, 21.6], [-4.88, 3.08, 21.7], [-5.79, 5.98, 21.34], [-2.36, 4.2, 21.32], [-3.81, 5.8, 19.36], [-2.16, 8.66, 19.8], [-5.88, 3.89, 19.46], [-0.92, 6.11, 19.77], [-5.11, 8.27, 19.71], [-3.35, 2.07, 19.68], [-0.09, 3.41, 20.33], [1.68, 7.18, 19.63]], "relaxed_positions_A": [[-3.87, 3.87, 6.76], [-1.93, 5.8, 6.58], [-1.93, 5.8, 9.38], [-3.87, 3.87, 9.4], [-3.87, 3.87, 12.12], [-1.93, 5.8, 12.12], [-1.93, 5.81, 14.83], [-3.86, 3.86, 14.8], [-3.83, 3.83, 17.44], [-1.94, 5.78, 17.57], [-3.87, 7.74, 6.76], [-1.93, 9.67, 6.58], [-1.93, 9.67, 9.38], [-3.87, 7.74, 9.4], [-3.87, 7.74, 12.12], [-1.93, 9.67, 12.12], [-1.93, 9.68, 14.83], [-3.87, 7.74, 14.79], [-3.83, 7.78, 17.43], [-1.96, 9.72, 17.59], [-0.0, 0.0, 6.76], [-5.8, 5.8, 6.58], [-5.8, 5.8, 9.38], [-0.0, 0.0, 9.4], [0.0, 0.0, 12.12], [-5.8, 5.8, 12.12], [-5.8, 5.79, 14.85], [-0.0, 0.01, 14.86], [3.78, 7.73, 17.55], [-5.8, 5.78, 17.71], [-0.0, 3.87, 6.76], [1.94, 5.8, 6.58], [1.93, 5.8, 9.38], [-0.0, 3.87, 9.4], [0.0, 3.87, 12.12], [1.93, 5.8, 12.12], [1.92, 5.81, 14.86], [0.0, 3.85, 14.85], [0.0, 3.87, 17.53], [1.92, 5.78, 17.62], [-0.0, 7.74, 6.76], [-1.93, 1.94, 6.58], [-1.93, 1.94, 9.38], [-0.0, 7.74, 9.4], [0.0, 7.74, 12.12], [-1.93, 1.93, 12.12], [-1.95, 1.92, 14.85], [-0.01, 7.73, 14.84], [-0.05, 7.76, 17.55], [-1.94, 1.92, 17.67], [0.75, 4.9, 31.89], [-0.95, 1.51, 31.89], [-1.97, 4.14, 31.71], [-5.97, 6.14, 31.71], [-3.9, 9.94, 31.87], [-0.17, 8.07, 31.87], [-4.91, 3.24, 31.77], [-3.02, 7.02, 31.77], [-2.03, 9.0, 30.2], [1.83, 7.07, 30.23], [-4.96, 8.19, 30.15], [-2.97, 2.08, 30.14], [-7.01, 4.1, 30.14], [-0.92, 6.17, 30.14], [-3.97, 5.14, 30.36], [-0.1, 3.2, 29.93], [-5.67, 5.99, 28.59], [-2.26, 4.28, 28.6], [-3.0, 7.07, 28.44], [-4.93, 3.2, 28.44], [-1.08, 1.24, 28.45], [0.88, 5.16, 28.45], [-0.23, 8.1, 28.34], [-3.83, 9.9, 28.34], [1.83, 7.07, 26.84], [-0.1, 3.2, 26.76], [-1.02, 5.95, 26.76], [-6.92, 4.31, 26.76], [-2.85, 2.28, 26.76], [-5.08, 7.99, 26.76], [-2.03, 9.0, 26.76], [-3.97, 5.13, 26.63], [-5.01, 3.04, 25.16], [-2.93, 7.23, 25.16], [-3.99, 9.96, 25.06], [-0.1, 8.0, 24.95], [-1.97, 4.16, 25.06], [-5.97, 6.16, 25.0], [0.96, 5.33, 24.85], [-1.1, 1.19, 24.99], [-0.07, 3.2, 23.22], [-4.01, 5.13, 23.53], [-2.96, 2.38, 23.41], [-4.88, 7.93, 23.22], [-1.25, 5.98, 23.28], [-6.77, 4.24, 23.28], [2.07, 7.18, 23.27], [-2.16, 9.02, 23.22], [-0.01, 8.02, 21.79], [-3.98, 10.24, 21.35], [-1.19, 1.32, 21.43], [0.95, 5.42, 21.73], [-3.01, 7.0, 21.66], [-4.88, 3.08, 21.76], [-5.76, 5.97, 21.38], [-2.34, 4.17, 21.39], [-3.79, 5.87, 19.4], [-2.22, 8.64, 19.81], [-5.81, 3.86, 19.47], [-0.89, 6.1, 19.8], [-5.19, 8.31, 19.72], [-3.41, 2.08, 19.7], [-0.04, 3.43, 20.41], [1.72, 7.26, 19.62]], "largest_force_eV_per_A": 0.024}, "notes_on_the_results": {"warnings": ["ScAs has few states at its Fermi level, which its faces, strain or doping can therefore move, and it's calculated without spin–orbit coupling.", "Alone, the slab of Pd₁₃Te₃ has rearranged, moving an atom of Te by 1.2 Å. Its bare levels are that slab's, and the work is measured against it."]}, "run_times": ["structure search with the learned potential PET-MAD and D3 (114 atoms): 388 s on 16 vCPUs (AMD EPYC).", "r²SCAN+rVV10 relaxation of a slab in our DFT code, 7 runs (50 to 114 atoms): 43 to 246 s each on 16 vCPUs (AMD EPYC).", "r²SCAN+rVV10 single point of a slab in our DFT code, 3 runs (114 atoms): 331 to 344 s each on 60 vCPUs (AMD EPYC).", "r²SCAN+rVV10 single point of a slab in our DFT code, 4 runs (50 to 64 atoms): 162 to 399 s each on 16 vCPUs (AMD EPYC)."]}